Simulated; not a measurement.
{"formula": "Sr2Fe3Sb(PO4)6", "space_group": "R3", "property": "electric field gradients and quadrupole couplings", "method": {"name": "r²SCAN+U (U = 2.5 eV on Fe)", "program": "dft", "known_error": "In our tests on 74 crystals, none a known magnet or with a U, 83 quadrupole couplings lay typically 10% from the measured ones, but small ones can be far off, and in four salts with nearly degenerate d orbitals Fe's Mössbauer splittings were mostly 1.6 to 3 times too large."}, "notes": ["The gradients are for atoms at rest. Vzz is the tensor's principal value of largest size. A coupling is the size of eQVzz/h, for the isotope's tabulated quadrupole moment Q (Stone, IAEA, INDC(NDS)-0833, 2021). A site's number counts its element's sites in the structure's order.", "Spin–orbit coupling is left out, which can move the gradients at and beside Sb. In our tests it moved some heavy elements' by next to nothing, and Bi's in Bi₂Se₃ by over half.", "The gradients are those of the magnetic state, whose order, uneven filling of the orbitals or slight distortion can give a site a gradient or an asymmetry that the structure's symmetry forbids. Where it makes a site's atoms differ, the largest is given. An NQR line leaves out the hyperfine field of that order, which would split it.", "The remaining notes are on the crystal's structure and ground state.", "In our tests on oxides, the gap in r²SCAN with a U missed measured ones by 0.5 eV on average, and was about as often too wide as too narrow.", "r²SCAN+U can choose the wrong magnetic order, or give one to a crystal that really has none."], "values": {"sites": {"Sr1": {"Vzz_1e21_V_per_m2": -11.4, "asymmetry": 0.0, "isotope": "87Sr", "quadrupole_coupling_size_MHz": 84.4, "highest_NQR_line_MHz": 14.1}, "Sr2": {"Vzz_1e21_V_per_m2": -13.7, "asymmetry": 0.0, "isotope": "87Sr", "quadrupole_coupling_size_MHz": 101, "highest_NQR_line_MHz": 16.8}, "Fe1": {"Vzz_1e21_V_per_m2": -0.156, "asymmetry": 0.0}, "Fe2": {"Vzz_1e21_V_per_m2": -0.76, "asymmetry": 0.0}, "Fe3": {"Vzz_1e21_V_per_m2": -0.27, "asymmetry": 0.0}, "Sb": {"Vzz_1e21_V_per_m2": -1.45, "asymmetry": 0.0, "Vzz_axis": "along c", "isotope": "121Sb", "quadrupole_coupling_size_MHz": 19.0, "highest_NQR_line_MHz": 5.7}, "P1": {"Vzz_1e21_V_per_m2": 3.61, "asymmetry": 0.13}, "P2": {"Vzz_1e21_V_per_m2": 3.75, "asymmetry": 0.05}, "O1": {"Vzz_1e21_V_per_m2": 12.4, "asymmetry": 0.47, "isotope": "17O", "quadrupole_coupling_size_MHz": 7.68, "highest_NQR_line_MHz": 2.21}, "O2": {"Vzz_1e21_V_per_m2": 9.08, "asymmetry": 0.38, "isotope": "17O", "quadrupole_coupling_size_MHz": 5.62, "highest_NQR_line_MHz": 1.64}, "O3": {"Vzz_1e21_V_per_m2": 9.31, "asymmetry": 0.2, "isotope": "17O", "quadrupole_coupling_size_MHz": 5.76, "highest_NQR_line_MHz": 1.71}, "O4": {"Vzz_1e21_V_per_m2": 9.76, "asymmetry": 0.28, "isotope": "17O", "quadrupole_coupling_size_MHz": 6.04, "highest_NQR_line_MHz": 1.79}, "O5": {"Vzz_1e21_V_per_m2": 9.78, "asymmetry": 0.24, "isotope": "17O", "quadrupole_coupling_size_MHz": 6.05, "highest_NQR_line_MHz": 1.8}, "O6": {"Vzz_1e21_V_per_m2": 12.8, "asymmetry": 0.43, "isotope": "17O", "quadrupole_coupling_size_MHz": 7.95, "highest_NQR_line_MHz": 2.31}, "O7": {"Vzz_1e21_V_per_m2": 9.15, "asymmetry": 0.38, "isotope": "17O", "quadrupole_coupling_size_MHz": 5.66, "highest_NQR_line_MHz": 1.66}, "O8": {"Vzz_1e21_V_per_m2": 9.27, "asymmetry": 0.32, "isotope": "17O", "quadrupole_coupling_size_MHz": 5.74, "highest_NQR_line_MHz": 1.69}}}, "structure": {"cell": {"a": 8.332, "c": 22.882}, "sites": [["Sr", "3a", 0, 0, -0.0002], ["Sr", "3a", 0, 0, 0.4957], ["Fe", "3a", 0, 0, 0.1475], ["Fe", "3a", 0, 0, 0.3465], ["Fe", "3a", 0, 0, 0.6426], ["Sb", "3a", 0, 0, 0.8432], ["P", "9b", -0.0001, 0.7082, 0.744], ["P", "9b", 0.0018, 0.2909, 0.2446], ["O", "9b", 0.0731, 0.2064, 0.8993], ["O", "9b", -0.0242, 0.807, 0.4071], ["O", "9b", 0.069, 0.2258, 0.1929], ["O", "9b", 0.0071, 0.8068, 0.688], ["O", "9b", 0.1466, 0.4534, 0.9681], ["O", "9b", 0.1817, 0.7402, 0.4641], ["O", "9b", 0.1317, 0.4991, 0.2511], ["O", "9b", 0.1944, 0.7406, 0.756]], "relaxed_in": "r²SCAN+U (U = 2.5 eV on Fe)", "starting_structure": "a calculated one from the Materials Project"}, "ground_state": {"method": "r²SCAN+U", "program": "dft", "energy_above_hull_meV_per_atom": 0, "magnetic_order": "ferrimagnetic"}, "notes_on_the_results": {"notes": ["By Löwdin's projections, Sb's p orbital along the axis of Vzz holds 0.56 electrons, and the two across it 0.55 each on average. These counts move charge from anions to cations, so they compare only between sites with like neighbours, and to about 0.03 electron. In our tests an imbalance of under 0.2 electron followed the gradient poorly."]}, "run_times": {"this_property": ["r²SCAN+U single point with electric field gradients (36 atoms, 108 k-points, spin-polarised): 59 s on 16 vCPUs (AMD EPYC).", "r²SCAN+U single point (36 atoms, 108 k-points, spin-polarised): 77 s on 16 vCPUs (AMD EPYC).", "Together these used 36 vCPU-minutes."]}}